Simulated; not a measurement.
{"formula": "Cs2TlCaCl5", "space_group": "P4/mmm", "property": "effective masses", "method": {"name": "r²SCAN+rVV10 without spin–orbit coupling or phonons, as the bare bands' conductivity masses, averaged over each edge's carriers at 300 K", "program": "The DFT code and BoltzTraP2 26.3.1", "known_error": "Without spin–orbit coupling, masses in compounds of Tl, Pb, Bi, Po or At can be far off, and in our tests on two lead chalcogenides were about four times the measured ones or more."}, "notes": ["A carrier's mass is the harmonic mean over directions.", "The distance to the next band is the least at one k-point, among the states within 0.1 eV of the edge.", "Spin–orbit coupling on its heavy atoms can change the masses markedly.", "Values are capped at 50 mₑ. A heavier mass is only rough, and the interpolation's noise can make it far too light.", "The remaining notes are on the crystal's structure and ground state.", "Without spin–orbit coupling, the gap in r²SCAN+rVV10 of a halide of Tl or Pb is typically about 10% too narrow.", "With spin–orbit coupling a gap in r²SCAN+rVV10 is usually too narrow, so it needn't be nearer the real one than the gap without."], "values": {"electron_mass_mₑ": 0.71, "electron_masses_by_direction_mₑ": {"in the ab plane": 0.48, "along c": "over 50"}, "electron_density_of_states_mass_mₑ": 2.2, "effective_density_of_conduction_states_at_300_K_per_cm3": 8.2e+19, "conduction_bottom_at": "R", "distance_to_the_next_conduction_band_eV": 1.21, "hole_mass_mₑ": 1.4, "hole_masses_by_direction_mₑ": {"in the ab plane": 1.2, "along c": 2.2}, "hole_density_of_states_mass_mₑ": 2.0, "effective_density_of_valence_states_at_300_K_per_cm3": 7.3e+19, "valence_top_at": "R", "distance_to_the_next_valence_band_eV": 0.38}, "structure": {"cell": {"a": 5.219, "c": 11.706}, "sites": [["Cs", "2g", 0, 0, 0.2851], ["Tl", "1c", 0.5, 0.5, 0], ["Ca", "1d", 0.5, 0.5, 0.5], ["Cl", "1a", 0, 0, 0], ["Cl", "2e", 0, 0.5, 0.5], ["Cl", "2h", 0.5, 0.5, 0.2653]], "relaxed_in": "r²SCAN+rVV10", "starting_structure": "a calculated one from the Alexandria database"}, "ground_state": {"method": "r²SCAN+rVV10", "program": "dft", "energy_above_hull_meV_per_atom": 60, "magnetic_order": "none"}, "notes_on_the_results": {"notes": ["Electrons, whose edge lies at R: 0.48 mₑ in the ab plane and 1000 along c, with a harmonic mean of 0.71. Their density-of-states mass, with all bands and valleys, is 2.20 mₑ. At the edge's own wavevector, the next band lies 1.34 eV higher. Among the states within 0.1 eV of the edge, that vertical distance falls to about 1.21 eV."]}, "run_times": {"this_property": ["r²SCAN+rVV10 single point with band energies (9 atoms, 32 k-points, bands at 30 k-points): 11 s on 4 vCPUs (Intel Xeon).", "r²SCAN+rVV10 single point with band energies, 4 runs (9 atoms, 32 k-points): from 6 s (bands at 104 k-points) to 15 s (bands at 320 k-points) on 16 vCPUs (Intel Xeon), summing to 45 s.", "BoltzTraP2, band interpolation and Boltzmann transport (9 atoms, 3 bands, 327 irreducible k-points): 3 s on 4 vCPUs (AMD EPYC).", "Together these used 13 vCPU-minutes."]}}